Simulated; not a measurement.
{"formula": "Ba7Fe6S14", "space_group": "C2/c", "property": "band gap and magnetic moments under pressure", "method": {"name": "r²SCAN+rVV10, from cells of slightly less and more volume with the shape and atoms relaxed, at 0 K", "program": "dft", "known_error": "In our tests of r²SCAN on nine mostly stiff crystals without moments, the gap's dE/d ln V was on average 1.0 eV from the measured one and its dE/dP 7 meV per GPa, though a soft crystal's error per GPa can be many times that, and those tests say nothing of a magnet's slopes."}, "notes": ["The remaining notes are on the crystal's structure and ground state.", "Without a U, the gap in r²SCAN+rVV10 of a compound with moments on an open d shell can be several times too narrow.", "r²SCAN+rVV10 can choose the wrong magnetic order, or give one to a crystal that really has none."], "caution": "Some of these results are doubtful; see the notes after them.", "structure": {"cell": {"a": 25.46, "b": 8.203, "c": 14.877, "beta": 118.49}, "sites": [["Ba", "4e", 0, 0.1757, 0.25], ["Ba", "8f", 0.0093, 0.2872, 0.5755], ["Ba", "8f", 0.1735, 0.0392, 0.233], ["Ba", "8f", 0.1823, 0.4706, 0.8735], ["Fe", "8f", 0.1361, 0.2346, 0.515], ["Fe", "8f", 0.1372, 0.0741, 0.9511], ["Fe", "8f", 0.14, 0.4521, 0.0877], ["S", "8f", 0.0702, 0.0299, 0.4998], ["S", "8f", 0.0758, 0.4455, 0.4247], ["S", "8f", 0.0853, 0.1583, 0.7892], ["S", "8f", 0.0874, 0.3577, 0.1649], ["S", "8f", 0.1933, 0.1394, 0.4468], ["S", "8f", 0.1942, 0.3233, 0.6796], ["S", "8f", 0.1987, 0.2611, 0.0678]], "relaxed_in": "r²SCAN+rVV10", "starting_structure": "a measured one from the Crystallography Open Database"}, "values": {"gap_slope_with_pressure_meV_per_GPa": -9.6, "gap_slope_with_log_volume_eV": 0.42, "least_direct_gap_slope_with_log_volume_eV": 0.37, "log_moment_slope_with_log_volume": 0.11, "hydrostatic_bulk_modulus_GPa": 43.9}, "ground_state": {"method": "r²SCAN+rVV10", "program": "dft", "energy_above_hull_meV_per_atom": 0, "band_gap_eV": 1.13, "magnetic_order": "antiferromagnetic"}, "notes_on_the_results": {"notes": ["With 2% less and more volume (steps of 0.02 in ln V), and the shape and atoms relaxed, in the same magnetic order, the pressure changes by +0.92 and −0.84 GPa, which is a bulk modulus of 43.9 GPa. Each 1% of volume changes a by 0.46%, b by 0.29% and c by 0.31%, and the angles too.", "The r²SCAN+rVV10 gap changes by −10 meV when squeezed and by +7 meV when stretched, so dE/d ln V is 0.42 eV and dE/dP is −9.6 meV per GPa.", "The least direct gap changes by −9 meV when squeezed and by +6 meV when stretched, so its dE/d ln V is 0.37 eV and its dE/dP is −8.5 meV per GPa.", "The integral of the spin density's size, which is 0.93 μB per atom, changes by −0.24% when squeezed and by +0.22% when stretched, so d ln m/d ln V is 0.11.", "A slope of under 1 eV in the volume is within the method's error, so even its sign is unsure."]}, "run_times": {"this_property": ["r²SCAN+rVV10 relaxation in a fixed cell, 9 runs (108 atoms, 18 k-points, spin-polarised): from 4.0 min (3 steps) to 6.7 min (5 steps) on 16 vCPUs, summing to 51 min.", "r²SCAN+rVV10 single point with band energies, 3 runs (108 atoms, 18 k-points, spin-polarised): from 3.4 min (bands at 14 k-points) to 7.2 min (bands at 30 k-points) on 16 vCPUs (AMD EPYC), summing to 17 min.", "Together these used 18 vCPU-hours."]}}